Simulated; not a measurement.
{"formula": "Ti4VSiSb2", "space_group": "I4/mcm", "property": "electric field gradients and quadrupole couplings", "method": {"name": "r²SCAN", "program": "dft", "known_error": "In our tests on 74 crystals, none a known magnet or with a U, 83 quadrupole couplings lay typically 10% from the measured ones, but small ones can be far off, and in four salts with nearly degenerate d orbitals Fe's Mössbauer splittings were mostly 1.6 to 3 times too large."}, "notes": ["The gradients are for atoms at rest. Vzz is the tensor's principal value of largest size. A coupling is the size of eQVzz/h, for the isotope's tabulated quadrupole moment Q (Stone, IAEA, INDC(NDS)-0833, 2021).", "Spin–orbit coupling is left out, which can move the gradients at and beside Sb. In our tests it moved some heavy elements' by next to nothing, and Bi's in Bi₂Se₃ by over half.", "The gradients are those of the magnetic state, whose order, uneven filling of the orbitals or slight distortion can give a site a gradient or an asymmetry that the structure's symmetry forbids. Where it makes a site's atoms differ, the largest is given. An NQR line leaves out the hyperfine field of that order, which would split it."], "caution": "Some of these results are doubtful; see the notes after them.", "values": {"sites": {"Ti": {"Vzz_1e21_V_per_m2": 1.12, "asymmetry": 0.43, "isotope": "49Ti", "quadrupole_coupling_size_MHz": 6.71, "highest_NQR_line_MHz": 1.41}, "V": {"Vzz_1e21_V_per_m2": -3.57, "asymmetry": 0.01, "isotope": "51V", "quadrupole_coupling_size_MHz": 4.49, "highest_NQR_line_MHz": 0.961}, "Si": {"Vzz_1e21_V_per_m2": 3.66, "asymmetry": 0.01}, "Sb": {"Vzz_1e21_V_per_m2": 11.2, "asymmetry": 0.5, "Vzz_axis": "along c", "isotope": "121Sb", "quadrupole_coupling_size_MHz": 148, "highest_NQR_line_MHz": 42.4}}}, "structure": {"cell": {"a": 10.336, "c": 5.064}, "sites": [["Ti", "16k", 0.0743, 0.2101, 0], ["V", "4b", 0, 0.5, 0.25], ["Si", "4a", 0, 0, 0.25], ["Sb", "8h", 0.1615, 0.6615, 0]], "relaxed_in": "r²SCAN", "starting_structure": "a calculated one, made by putting other elements into a structure from the Materials Project or the Crystallography Open Database and relaxing it with the learned potential PET-OMat"}, "ground_state": {"method": "r²SCAN", "program": "dft", "energy_above_hull_meV_per_atom": 0, "magnetic_order": "antiferromagnetic"}, "notes_on_the_results": {"notes": ["By Löwdin's projections, Sb's p orbital along the axis of Vzz holds 1.26 electrons, and the two across it 1.30 each on average. These counts move charge from anions to cations, so they compare only between sites with like neighbours, and to about 0.03 electron. In our tests an imbalance of under 0.2 electron followed the gradient poorly.", "At Ti, V and Si, a coarser mesh of k-points may change the gradient by up to a quarter, or by 0.04 × 10²¹ V/m² where it is small.", "The remaining notes are on the crystal's structure and ground state.", "Only some starts reach its moments, and DFT often gives such a metal moments that the real one lacks, so this one's may not be real."]}, "run_times": {"this_property": ["r²SCAN single point with electric field gradients, 2 runs (32 atoms, spin-polarised): 65 s (96 k-points) and 77 s (180 k-points) on 16 vCPUs (AMD EPYC).", "r²SCAN single point (32 atoms, 180 k-points, spin-polarised): 89 s on 16 vCPUs (AMD EPYC).", "Together these used 62 vCPU-minutes."]}}